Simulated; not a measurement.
{"material": "amorphous Pr₀.₉Sr₀.₁O₁.₄₅ on GaN", "family": "amorphous insulators on GaN and silicon carbide", "design": {"channel": "GaN", "host": "Pr", "guest": "Sr", "share": 0.1, "nitrogen": 0}, "what": "one periodic stack of partly crystallised Pr₀.₉Sr₀.₁O₁.₄₅ and GaN(0001), with two interfaces", "formula": "Ga120Pr36Sr4H18N120O67", "method": "Quenched from the melt with the learned potential PET-MAD, and partly relaxed in r²SCAN (our DFT code) with the channel's inner planes held. The barriers use this stack's line-up, HSE06 edges for the channel, and dielectric-dependent PBE0 edges for the vibrating glass. The channel is two mirrored halves, whose backs are capped with hydrogen and face each other across a gap.", "check_against_measurements": {"summary": "Barriers for holes were compared with 18 photoemission values from three groups, mostly of simple oxides on GaN. A change of insulator within one group's values was 0.63 eV off, against 1.03 eV for predicting no change, but among the metal oxides alone it was hardly better than predicting no change. Barriers for electrons failed the same check (1.6 eV off, no better than no change), and oxynitrides, the interface's own dipole and the other properties are unchecked.", "properties": {"barrier for holes": {"bar": "missed, with an error in a change of 0.63 eV, where 0.5 was allowed and predicting no change gives 1.03", "least_change_taken_as_resolved": "0.65 eV"}}, "failed": {"barrier for electrons": "an error in a change of 1.63 eV, against a bar of 0.50 and 1.60 for predicting no change"}}, "known_limit": "Against 12 measured cases on GaN and SiC, ten of this method's conduction edges were within about 0.8 eV, as often high as low. MgO's was about 3 eV too low, and that of an oxide of Al and Ti 1.5 eV too high. So a change in the barrier for electrons between insulators was no better than predicting none. Where our DFT code holds a lanthanide's 4f shell in the core, it uses pslibrary's PAW files with an added f projector. That projector was set by agreement with VASP, so a repeat in VASP isn't wholly independent.", "caveats": ["The learned potential treated Pr as La. DFT has Pr with its 4f shell in the core, so the edges leave out any 4f levels.", "By our own rule, a cell is partly crystallised if its cations' strongest Bragg peak is over half a perfect crystal's. Glassy ones have 0.15 to 0.4 of it, and some lie between.", "The hybrid's gaps of these glasses can miss those of real films by about 2 eV either way. Silica's is 9.9 eV against a measured 8.9 (Afanas'ev and Stesmans, 2000), and MgO's barriers on GaN are 2.3 eV for holes and 0.1 for electrons, against a measured 1.2 and 2.8 (Supardan and colleagues, 2019)."], "caution": "Some of these results are doubtful; see the notes after them.", "quench_ps": 13.8, "partly_crystallised": true, "strongest_bragg_peak_of_the_cations": 0.542, "barriers_ev": {"electrons": 1.866, "holes": -0.12}, "r2scan_gap_at_one_k_point_ev": 1.636, "largest_force_left_ev_angstrom": 0.341, "structure_from_learned_potential": {"lattice_angstrom": [[9.567, 5.524, 0.0], [-9.567, 5.524, 0.0], [0.0, 0.0, 49.502]], "sites_fractional": [["Ga", 0.0048, 0.5067, 0.5683], ["Ga", 0.1714, 0.832, 0.5664], ["Ga", 0.0092, 0.0099, 0.5697], ["Ga", 0.1669, 0.337, 0.567], ["Ga", 0.3407, 0.6685, 0.5683], ["Ga", 0.3461, 0.1649, 0.5654], ["Ga", 0.4966, 0.4945, 0.5664], ["Ga", 0.6758, 0.8472, 0.5696], ["Ga", 0.4995, 0.0001, 0.5572], ["Ga", 0.6657, 0.3338, 0.557], ["Ga", 0.8242, 0.6655, 0.5681], ["Ga", 0.8344, 0.1765, 0.5682], ["N", 0.1729, 0.6674, 0.554], ["N", 0.3316, 0.9963, 0.5511], ["N", 0.177, 0.1709, 0.555], ["N", 0.3344, 0.5013, 0.5536], ["N", 0.5058, 0.836, 0.5539], ["N", 0.5013, 0.3347, 0.551], ["N", 0.6623, 0.6712, 0.555], ["N", 0.8422, 0.0111, 0.5554], ["N", 0.6669, 0.167, 0.5516], ["N", 0.8342, 0.5029, 0.5543], ["N", 0.9989, 0.833, 0.5563], ["N", 1.0, 0.3385, 0.5541], ["Ga", 0.1681, 0.6666, 0.5147], ["Ga", 0.3306, 0.9993, 0.5122], ["Ga", 0.167, 0.1671, 0.515], ["Ga", 0.3329, 0.4999, 0.5145], ["Ga", 0.5006, 0.8298, 0.5136], ["Ga", 0.4976, 0.3338, 0.5121], ["Ga", 0.6659, 0.6674, 0.5151], ["Ga", 0.8349, 0.0012, 0.5154], ["Ga", 0.669, 0.1665, 0.5117], ["Ga", 0.8371, 0.5039, 0.5136], ["Ga", 0.9997, 0.8341, 0.5155], ["Ga", 0.0005, 0.3343, 0.5147], ["N", 0.0, 0.5, 0.5014], ["N", 0.1667, 0.8333, 0.5014], ["N", 0.0, 0.0, 0.5014], ["N", 0.1667, 0.3333, 0.5014], ["N", 0.3333, 0.6667, 0.5014], ["N", 0.3333, 0.1667, 0.5014], ["N", 0.5, 0.5, 0.5014], ["N", 0.6667, 0.8333, 0.5014], ["N", 0.5, 0.0, 0.5014], ["N", 0.6667, 0.3333, 0.5014], ["N", 0.8333, 0.6667, 0.5014], ["N", 0.8333, 0.1667, 0.5014], ["Ga", 0.0, 0.5, 0.4619], ["Ga", 0.1667, 0.8333, 0.4619], ["Ga", 0.0, 0.0, 0.4619], ["Ga", 0.1667, 0.3333, 0.4619], ["Ga", 0.3333, 0.6667, 0.4619], ["Ga", 0.3333, 0.1667, 0.4619], ["Ga", 0.5, 0.5, 0.4619], ["Ga", 0.6667, 0.8333, 0.4619], ["Ga", 0.5, 0.0, 0.4619], ["Ga", 0.6667, 0.3333, 0.4619], ["Ga", 0.8333, 0.6667, 0.4619], ["Ga", 0.8333, 0.1667, 0.4619], ["N", 0.1667, 0.6667, 0.4489], ["N", 0.3333, 1.0, 0.4489], ["N", 0.1667, 0.1667, 0.4489], ["N", 0.3333, 0.5, 0.4489], ["N", 0.5, 0.8333, 0.4489], ["N", 0.5, 0.3333, 0.4489], ["N", 0.6667, 0.6667, 0.4489], ["N", 0.8333, 1.0, 0.4489], ["N", 0.6667, 0.1667, 0.4489], ["N", 0.8333, 0.5, 0.4489], ["N", 0.0, 0.8333, 0.4489], ["N", 1.0, 0.3333, 0.4489], ["Ga", 0.1667, 0.6667, 0.4094], ["Ga", 0.3333, 1.0, 0.4094], ["Ga", 0.1667, 0.1667, 0.4094], ["Ga", 0.3333, 0.5, 0.4094], ["Ga", 0.5, 0.8333, 0.4094], ["Ga", 0.5, 0.3333, 0.4094], ["Ga", 0.6667, 0.6667, 0.4094], ["Ga", 0.8333, 1.0, 0.4094], ["Ga", 0.6667, 0.1667, 0.4094], ["Ga", 0.8333, 0.5, 0.4094], ["Ga", 0.0, 0.8333, 0.4094], ["Ga", 1.0, 0.3333, 0.4094], ["N", 0.0, 0.5, 0.3965], ["N", 0.1667, 0.8333, 0.3965], ["N", 0.0, 0.0, 0.3965], ["N", 0.1667, 0.3333, 0.3965], ["N", 0.3333, 0.6667, 0.3965], ["N", 0.3333, 0.1667, 0.3965], ["N", 0.5, 0.5, 0.3965], ["N", 0.6667, 0.8333, 0.3965], ["N", 0.5, 0.0, 0.3965], ["N", 0.6667, 0.3333, 0.3965], ["N", 0.8333, 0.6667, 0.3965], ["N", 0.8333, 0.1667, 0.3965], ["Ga", 0.0, 0.5, 0.3569], ["Ga", 0.1667, 0.8333, 0.3569], ["Ga", 0.0, 0.0, 0.3569], ["Ga", 0.1667, 0.3333, 0.3569], ["Ga", 0.3333, 0.6667, 0.3569], ["Ga", 0.3333, 0.1667, 0.3569], ["Ga", 0.5, 0.5, 0.3569], ["Ga", 0.6667, 0.8333, 0.3569], ["Ga", 0.5, 0.0, 0.3569], ["Ga", 0.6667, 0.3333, 0.3569], ["Ga", 0.8333, 0.6667, 0.3569], ["Ga", 0.8333, 0.1667, 0.3569], ["N", 0.1667, 0.6667, 0.344], ["N", 0.3333, 1.0, 0.344], ["N", 0.1667, 0.1667, 0.344], ["N", 0.3333, 0.5, 0.344], ["N", 0.5, 0.8333, 0.344], ["N", 0.5, 0.3333, 0.344], ["N", 0.6667, 0.6667, 0.344], ["N", 0.8333, 1.0, 0.344], ["N", 0.6667, 0.1667, 0.344], ["N", 0.8333, 0.5, 0.344], ["N", 0.0, 0.8333, 0.344], ["N", 1.0, 0.3333, 0.344], ["H", 0.3333, 1.0, 0.3234], ["H", 0.1667, 0.1667, 0.3234], ["H", 0.3333, 0.5, 0.3234], ["H", 0.5, 0.8333, 0.3234], ["H", 0.6667, 0.6667, 0.3234], ["H", 0.6667, 0.1667, 0.3234], ["H", 0.8333, 0.5, 0.3234], ["H", 0.0, 0.8333, 0.3234], ["H", 1.0, 0.3333, 0.3234], ["Ga", 0.0015, 0.4986, 0.9997], ["Ga", 0.165, 0.8287, 0.9999], ["Ga", 0.004, 0.0061, 0.9991], ["Ga", 0.1686, 0.3307, 0.0123], ["Ga", 0.3267, 0.6567, 0.9981], ["Ga", 0.3368, 0.1744, 0.9981], ["Ga", 0.5029, 0.5, 0.0092], ["Ga", 0.6651, 0.8325, 0.0003], ["Ga", 0.4992, 0.9987, 0.9969], ["Ga", 0.6697, 0.3312, 0.0], ["Ga", 0.8336, 0.6671, 0.9983], ["Ga", 0.8311, 0.1616, 0.9985], ["N", 0.1669, 0.6626, 0.0133], ["N", 0.3337, 0.0032, 0.0109], ["N", 0.1705, 0.1645, 0.0147], ["N", 0.3359, 0.4996, 0.0155], ["N", 0.4939, 0.8286, 0.0115], ["N", 0.5034, 0.3331, 0.0139], ["N", 0.6694, 0.6675, 0.0137], ["N", 0.8335, 0.9989, 0.0128], ["N", 0.6663, 0.1624, 0.0123], ["N", 0.8354, 0.5011, 0.0123], ["N", 0.9989, 0.8351, 0.012], ["N", 0.9991, 0.3298, 0.0135], ["Ga", 0.1669, 0.6664, 0.0523], ["Ga", 0.334, 0.9999, 0.0513], ["Ga", 0.167, 0.1618, 0.0541], ["Ga", 0.335, 0.5036, 0.0553], ["Ga", 0.4989, 0.8335, 0.0515], ["Ga", 0.5003, 0.3303, 0.0536], ["Ga", 0.6705, 0.6699, 0.0536], ["Ga", 0.8339, 0.0005, 0.0522], ["Ga", 0.666, 0.1649, 0.0519], ["Ga", 0.8335, 0.5007, 0.052], ["Ga", 0.0, 0.8334, 0.0518], ["Ga", 0.9954, 0.3328, 0.0537], ["N", 0.0, 0.5, 0.0654], ["N", 0.1667, 0.8333, 0.0654], ["N", 0.0, 0.0, 0.0654], ["N", 0.1667, 0.3333, 0.0654], ["N", 0.3333, 0.6667, 0.0654], ["N", 0.3333, 0.1667, 0.0654], ["N", 0.5, 0.5, 0.0654], ["N", 0.6667, 0.8333, 0.0654], ["N", 0.5, 0.0, 0.0654], ["N", 0.6667, 0.3333, 0.0654], ["N", 0.8333, 0.6667, 0.0654], ["N", 0.8333, 0.1667, 0.0654], ["Ga", 0.0, 0.5, 0.1049], ["Ga", 0.1667, 0.8333, 0.1049], ["Ga", 0.0, 0.0, 0.1049], ["Ga", 0.1667, 0.3333, 0.1049], ["Ga", 0.3333, 0.6667, 0.1049], ["Ga", 0.3333, 0.1667, 0.1049], ["Ga", 0.5, 0.5, 0.1049], ["Ga", 0.6667, 0.8333, 0.1049], ["Ga", 0.5, 0.0, 0.1049], ["Ga", 0.6667, 0.3333, 0.1049], ["Ga", 0.8333, 0.6667, 0.1049], ["Ga", 0.8333, 0.1667, 0.1049], ["N", 0.1667, 0.6667, 0.1179], ["N", 0.3333, 1.0, 0.1179], ["N", 0.1667, 0.1667, 0.1179], ["N", 0.3333, 0.5, 0.1179], ["N", 0.5, 0.8333, 0.1179], ["N", 0.5, 0.3333, 0.1179], ["N", 0.6667, 0.6667, 0.1179], ["N", 0.8333, 1.0, 0.1179], ["N", 0.6667, 0.1667, 0.1179], ["N", 0.8333, 0.5, 0.1179], ["N", 0.0, 0.8333, 0.1179], ["N", 1.0, 0.3333, 0.1179], ["Ga", 0.1667, 0.6667, 0.1574], ["Ga", 0.3333, 1.0, 0.1574], ["Ga", 0.1667, 0.1667, 0.1574], ["Ga", 0.3333, 0.5, 0.1574], ["Ga", 0.5, 0.8333, 0.1574], ["Ga", 0.5, 0.3333, 0.1574], ["Ga", 0.6667, 0.6667, 0.1574], ["Ga", 0.8333, 1.0, 0.1574], ["Ga", 0.6667, 0.1667, 0.1574], ["Ga", 0.8333, 0.5, 0.1574], ["Ga", 0.0, 0.8333, 0.1574], ["Ga", 1.0, 0.3333, 0.1574], ["N", 0.0, 0.5, 0.1703], ["N", 0.1667, 0.8333, 0.1703], ["N", 0.0, 0.0, 0.1703], ["N", 0.1667, 0.3333, 0.1703], ["N", 0.3333, 0.6667, 0.1703], ["N", 0.3333, 0.1667, 0.1703], ["N", 0.5, 0.5, 0.1703], ["N", 0.6667, 0.8333, 0.1703], ["N", 0.5, 0.0, 0.1703], ["N", 0.6667, 0.3333, 0.1703], ["N", 0.8333, 0.6667, 0.1703], ["N", 0.8333, 0.1667, 0.1703], ["Ga", 0.0, 0.5, 0.2099], ["Ga", 0.1667, 0.8333, 0.2099], ["Ga", 0.0, 0.0, 0.2099], ["Ga", 0.1667, 0.3333, 0.2099], ["Ga", 0.3333, 0.6667, 0.2099], ["Ga", 0.3333, 0.1667, 0.2099], ["Ga", 0.5, 0.5, 0.2099], ["Ga", 0.6667, 0.8333, 0.2099], ["Ga", 0.5, 0.0, 0.2099], ["Ga", 0.6667, 0.3333, 0.2099], ["Ga", 0.8333, 0.6667, 0.2099], ["Ga", 0.8333, 0.1667, 0.2099], ["N", 0.1667, 0.6667, 0.2228], ["N", 0.3333, 1.0, 0.2228], ["N", 0.1667, 0.1667, 0.2228], ["N", 0.3333, 0.5, 0.2228], ["N", 0.5, 0.8333, 0.2228], ["N", 0.5, 0.3333, 0.2228], ["N", 0.6667, 0.6667, 0.2228], ["N", 0.8333, 1.0, 0.2228], ["N", 0.6667, 0.1667, 0.2228], ["N", 0.8333, 0.5, 0.2228], ["N", 0.0, 0.8333, 0.2228], ["N", 1.0, 0.3333, 0.2228], ["H", 0.3333, 1.0, 0.2434], ["H", 0.1667, 0.1667, 0.2434], ["H", 0.3333, 0.5, 0.2434], ["H", 0.5, 0.8333, 0.2434], ["H", 0.6667, 0.6667, 0.2434], ["H", 0.6667, 0.1667, 0.2434], ["H", 0.8333, 0.5, 0.2434], ["H", 0.0, 0.8333, 0.2434], ["H", 1.0, 0.3333, 0.2434], ["O", 0.0006, 0.8626, 0.668], ["O", 0.3104, 0.5893, 0.9635], ["O", 0.704, 0.1803, 0.8806], ["O", 0.5571, 0.4039, 0.8609], ["Pr", 0.835, 0.1082, 0.6373], ["Pr", 0.7517, 0.3628, 0.7621], ["O", 0.3457, 0.219, 0.9623], ["Pr", 0.6009, 0.6402, 0.8694], ["Pr", 0.0365, 0.7695, 0.7574], ["O", 0.0312, 0.6994, 0.711], ["O", 0.6196, 0.6516, 0.8222], ["Pr", 0.5663, 0.6539, 0.6269], ["O", 0.0491, 0.0886, 0.7843], ["O", 0.0553, 0.3297, 0.9081], ["O", 0.0359, 0.0239, 0.8582], ["O", 0.687, 0.8767, 0.6063], ["O", 0.9889, 0.3321, 0.6573], ["O", 0.4767, 0.5645, 0.912], ["Pr", 0.4975, 0.9512, 0.8699], ["O", 0.4103, 0.1565, 0.5995], ["Pr", 0.2904, 0.9912, 0.8099], ["O", 0.7196, 0.9321, 0.9085], ["O", 0.648, 0.7426, 0.6704], ["Pr", 0.4179, 0.9719, 0.6276], ["O", 0.7588, 0.1702, 0.7684], ["O", 0.7949, 0.6477, 0.6053], ["O", 0.6269, 0.0665, 0.6557], ["O", 0.0434, 0.585, 0.8652], ["O", 0.7394, 0.3179, 0.7174], ["Pr", 0.6937, 0.1906, 0.9323], ["O", 0.3043, 0.9858, 0.8582], ["Pr", 0.2922, 0.9936, 0.9368], ["O", 0.0383, 0.025, 0.6069], ["O", 0.451, 0.2008, 0.9112], ["Pr", 0.0918, 0.3254, 0.9505], ["O", 0.8762, 0.8171, 0.7373], ["O", 0.1556, 0.3116, 0.7314], ["O", 0.3436, 0.6131, 0.7121], ["O", 0.7228, 0.9616, 0.8466], ["O", 0.3448, 0.4079, 0.7789], ["Pr", 0.8533, 0.0168, 0.7529], ["Pr", 0.2121, 0.899, 0.6898], ["Pr", 0.0588, 0.8235, 0.8694], ["O", 0.0572, 0.7841, 0.8103], ["O", 0.0023, 0.5361, 0.6047], ["Pr", 0.335, 0.214, 0.8698], ["O", 0.761, 0.4337, 0.9151], ["O", 0.4845, 0.4464, 0.6023], ["O", 0.4991, 0.9974, 0.9593], ["O", 0.3729, 0.6751, 0.6049], ["O", 0.6452, 0.9368, 0.7269], ["O", 0.2649, 0.3755, 0.8584], ["Pr", 0.4893, 0.7504, 0.8096], ["O", 0.0268, 0.0566, 0.9631], ["O", 0.2108, 0.5299, 0.8085], ["Pr", 0.2192, 0.5274, 0.8769], ["O", 0.774, 0.4935, 0.6679], ["Pr", 0.0066, 0.8159, 0.6238], ["Pr", 0.8926, 0.1115, 0.8758], ["O", 0.3469, 0.0959, 0.6558], ["Pr", 0.8184, 0.7045, 0.6937], ["Pr", 0.4793, 0.765, 0.9355], ["O", 0.293, 0.7959, 0.6604], ["Pr", 0.737, 0.1321, 0.8152], ["Pr", 0.559, 0.2267, 0.6886], ["Pr", 0.2993, 0.4062, 0.6954], ["Pr", 0.5112, 0.8288, 0.6918], ["O", 0.956, 0.2698, 0.8361], ["O", 0.4378, 0.0016, 0.7086], ["Pr", 0.0177, 0.5451, 0.8164], ["O", 0.5095, 0.2273, 0.7708], ["O", 0.4146, 0.2941, 0.7108], ["Pr", 0.2353, 0.5326, 0.7583], ["O", 0.6652, 0.8162, 0.9639], ["O", 0.3438, 0.4563, 0.6493], ["Sr", 0.8644, 0.8739, 0.8193], ["O", 0.1529, 0.8012, 0.9636], ["O", 0.3642, 0.8545, 0.9089], ["O", 0.7932, 0.2085, 0.6027], ["O", 0.0066, 0.5381, 0.7668], ["Pr", 0.1714, 0.5175, 0.6312], ["O", 0.3829, 0.7662, 0.7688], ["Pr", 0.2925, 0.2483, 0.6244], ["Pr", 0.5393, 0.4026, 0.9357], ["Sr", 0.5418, 0.409, 0.8098], ["Pr", 0.5015, 0.9927, 0.754], ["Pr", 0.1598, 0.2845, 0.8153], ["O", 0.2485, 0.9649, 0.7582], ["Pr", 0.771, 0.4206, 0.8692], ["O", 0.7162, 0.923, 0.7896], ["O", 0.1563, 0.3374, 0.6038], ["O", 0.4241, 0.7147, 0.8585], ["Sr", 0.9481, 0.458, 0.694], ["O", 0.769, 0.387, 0.8138], ["O", 0.8233, 0.668, 0.9609], ["Pr", 0.8603, 0.886, 0.9371], ["O", 0.4897, 0.9746, 0.8172], ["O", 0.8223, 0.6725, 0.8696], ["O", 0.852, 0.1777, 0.9614], ["O", 0.205, 0.8519, 0.6028], ["Pr", 0.9712, 0.6221, 0.9362], ["O", 0.6553, 0.3239, 0.9637], ["O", 0.3242, 0.2018, 0.8222], ["Pr", 0.2949, 0.2132, 0.7541], ["O", 0.053, 0.8553, 0.9152], ["O", 0.0054, 0.4729, 0.9631], ["Sr", 0.7712, 0.4201, 0.6224]]}, "structure_after_r2scan": {"lattice_angstrom": [[9.567, 5.524, 0.0], [-9.567, 5.524, 0.0], [0.0, 0.0, 49.502]], "sites_fractional": [["Ga", 0.0045, 0.5067, 0.5684], ["Ga", 0.1687, 0.8316, 0.5669], ["Ga", 0.0068, 0.0109, 0.57], ["Ga", 0.1646, 0.3374, 0.568], ["Ga", 0.3392, 0.6682, 0.5692], ["Ga", 0.344, 0.1647, 0.5664], ["Ga", 0.4937, 0.4931, 0.5671], ["Ga", 0.6756, 0.8449, 0.57], ["Ga", 0.4981, 0.0, 0.5585], ["Ga", 0.6646, 0.3322, 0.5593], ["Ga", 0.8222, 0.6627, 0.5693], ["Ga", 0.8321, 0.1765, 0.5668], ["N", 0.173, 0.6685, 0.554], ["N", 0.3306, 0.9966, 0.5515], ["N", 0.1753, 0.1714, 0.5553], ["N", 0.3323, 0.5009, 0.5539], ["N", 0.5055, 0.8361, 0.5544], ["N", 0.5008, 0.3342, 0.5517], ["N", 0.6612, 0.6689, 0.5552], ["N", 0.8401, 0.0104, 0.5552], ["N", 0.6639, 0.1664, 0.551], ["N", 0.8327, 0.5019, 0.5544], ["N", 0.9961, 0.8332, 0.5565], ["N", 0.9993, 0.3387, 0.5538], ["Ga", 0.1683, 0.6668, 0.515], ["Ga", 0.3308, 0.9994, 0.5128], ["Ga", 0.1671, 0.1674, 0.5155], ["Ga", 0.3325, 0.4998, 0.515], ["Ga", 0.5005, 0.8303, 0.5143], ["Ga", 0.4983, 0.3339, 0.513], ["Ga", 0.6658, 0.6671, 0.5156], ["Ga", 0.8347, 0.0011, 0.5155], ["Ga", 0.6681, 0.1667, 0.5119], ["Ga", 0.836, 0.503, 0.5142], ["Ga", 0.9989, 0.8338, 0.516], ["Ga", 0.0008, 0.3347, 0.5148], ["N", 0.0, 0.5, 0.5014], ["N", 0.1667, 0.8333, 0.5014], ["N", 0.0, 0.0, 0.5014], ["N", 0.1667, 0.3333, 0.5014], ["N", 0.3333, 0.6667, 0.5014], ["N", 0.3333, 0.1667, 0.5014], ["N", 0.5, 0.5, 0.5014], ["N", 0.6667, 0.8333, 0.5014], ["N", 0.5, 0.0, 0.5014], ["N", 0.6667, 0.3333, 0.5014], ["N", 0.8333, 0.6667, 0.5014], ["N", 0.8333, 0.1667, 0.5014], ["Ga", 0.0, 0.5, 0.4619], ["Ga", 0.1667, 0.8333, 0.4619], ["Ga", 0.0, 0.0, 0.4619], ["Ga", 0.1667, 0.3333, 0.4619], ["Ga", 0.3333, 0.6667, 0.4619], ["Ga", 0.3333, 0.1667, 0.4619], ["Ga", 0.5, 0.5, 0.4619], ["Ga", 0.6667, 0.8333, 0.4619], ["Ga", 0.5, 0.0, 0.4619], ["Ga", 0.6667, 0.3333, 0.4619], ["Ga", 0.8333, 0.6667, 0.4619], ["Ga", 0.8333, 0.1667, 0.4619], ["N", 0.1667, 0.6667, 0.4489], ["N", 0.3333, 1.0, 0.4489], ["N", 0.1667, 0.1667, 0.4489], ["N", 0.3333, 0.5, 0.4489], ["N", 0.5, 0.8333, 0.4489], ["N", 0.5, 0.3333, 0.4489], ["N", 0.6667, 0.6667, 0.4489], ["N", 0.8333, 1.0, 0.4489], ["N", 0.6667, 0.1667, 0.4489], ["N", 0.8333, 0.5, 0.4489], ["N", 0.0, 0.8333, 0.4489], ["N", 1.0, 0.3333, 0.4489], ["Ga", 0.1667, 0.6667, 0.4094], ["Ga", 0.3333, 1.0, 0.4094], ["Ga", 0.1667, 0.1667, 0.4094], ["Ga", 0.3333, 0.5, 0.4094], ["Ga", 0.5, 0.8333, 0.4094], ["Ga", 0.5, 0.3333, 0.4094], ["Ga", 0.6667, 0.6667, 0.4094], ["Ga", 0.8333, 1.0, 0.4094], ["Ga", 0.6667, 0.1667, 0.4094], ["Ga", 0.8333, 0.5, 0.4094], ["Ga", 0.0, 0.8333, 0.4094], ["Ga", 1.0, 0.3333, 0.4094], ["N", 0.0, 0.5, 0.3965], ["N", 0.1667, 0.8333, 0.3965], ["N", 0.0, 0.0, 0.3965], ["N", 0.1667, 0.3333, 0.3965], ["N", 0.3333, 0.6667, 0.3965], ["N", 0.3333, 0.1667, 0.3965], ["N", 0.5, 0.5, 0.3965], ["N", 0.6667, 0.8333, 0.3965], ["N", 0.5, 0.0, 0.3965], ["N", 0.6667, 0.3333, 0.3965], ["N", 0.8333, 0.6667, 0.3965], ["N", 0.8333, 0.1667, 0.3965], ["Ga", 0.0, 0.5, 0.3569], ["Ga", 0.1667, 0.8333, 0.3569], ["Ga", 0.0, 0.0, 0.3569], ["Ga", 0.1667, 0.3333, 0.3569], ["Ga", 0.3333, 0.6667, 0.3569], ["Ga", 0.3333, 0.1667, 0.3569], ["Ga", 0.5, 0.5, 0.3569], ["Ga", 0.6667, 0.8333, 0.3569], ["Ga", 0.5, 0.0, 0.3569], ["Ga", 0.6667, 0.3333, 0.3569], ["Ga", 0.8333, 0.6667, 0.3569], ["Ga", 0.8333, 0.1667, 0.3569], ["N", 0.1667, 0.6667, 0.344], ["N", 0.3333, 1.0, 0.344], ["N", 0.1667, 0.1667, 0.344], ["N", 0.3333, 0.5, 0.344], ["N", 0.5, 0.8333, 0.344], ["N", 0.5, 0.3333, 0.344], ["N", 0.6667, 0.6667, 0.344], ["N", 0.8333, 1.0, 0.344], ["N", 0.6667, 0.1667, 0.344], ["N", 0.8333, 0.5, 0.344], ["N", 0.0, 0.8333, 0.344], ["N", 1.0, 0.3333, 0.344], ["H", 0.3333, 1.0, 0.3234], ["H", 0.1667, 0.1667, 0.3234], ["H", 0.3333, 0.5, 0.3234], ["H", 0.5, 0.8333, 0.3234], ["H", 0.6667, 0.6667, 0.3234], ["H", 0.6667, 0.1667, 0.3234], ["H", 0.8333, 0.5, 0.3234], ["H", 0.0, 0.8333, 0.3234], ["H", 1.0, 0.3333, 0.3234], ["Ga", 0.0032, 0.4986, 0.9993], ["Ga", 0.1613, 0.8257, 0.9997], ["Ga", 0.0028, 0.0052, 0.9986], ["Ga", 0.1686, 0.3308, 0.0104], ["Ga", 0.3274, 0.6569, 0.9979], ["Ga", 0.3359, 0.1693, 0.9979], ["Ga", 0.5024, 0.4996, 0.0076], ["Ga", 0.6638, 0.8322, 0.0001], ["Ga", 0.4974, 0.9976, 0.997], ["Ga", 0.6697, 0.3306, 0.9984], ["Ga", 0.8322, 0.6673, 0.9989], ["Ga", 0.8306, 0.162, 0.9982], ["N", 0.1676, 0.6618, 0.0134], ["N", 0.3313, 0.9993, 0.0115], ["N", 0.1701, 0.1645, 0.0141], ["N", 0.3357, 0.4988, 0.0154], ["N", 0.4935, 0.8284, 0.0117], ["N", 0.5031, 0.3325, 0.0132], ["N", 0.6674, 0.667, 0.014], ["N", 0.833, 0.9991, 0.0127], ["N", 0.6656, 0.1625, 0.0122], ["N", 0.8358, 0.5004, 0.012], ["N", 0.9974, 0.8353, 0.0125], ["N", 0.9991, 0.3293, 0.0134], ["Ga", 0.167, 0.6664, 0.0521], ["Ga", 0.3336, 0.9993, 0.0511], ["Ga", 0.1669, 0.1625, 0.0534], ["Ga", 0.3347, 0.503, 0.0547], ["Ga", 0.4987, 0.8335, 0.0512], ["Ga", 0.5006, 0.3308, 0.0528], ["Ga", 0.6695, 0.6693, 0.0533], ["Ga", 0.8336, 0.0005, 0.0517], ["Ga", 0.6658, 0.1651, 0.0514], ["Ga", 0.8334, 0.5003, 0.0515], ["Ga", 0.9998, 0.8336, 0.0517], ["Ga", 0.9961, 0.3328, 0.0532], ["N", 0.0, 0.5, 0.0654], ["N", 0.1667, 0.8333, 0.0654], ["N", 0.0, 0.0, 0.0654], ["N", 0.1667, 0.3333, 0.0654], ["N", 0.3333, 0.6667, 0.0654], ["N", 0.3333, 0.1667, 0.0654], ["N", 0.5, 0.5, 0.0654], ["N", 0.6667, 0.8333, 0.0654], ["N", 0.5, 0.0, 0.0654], ["N", 0.6667, 0.3333, 0.0654], ["N", 0.8333, 0.6667, 0.0654], ["N", 0.8333, 0.1667, 0.0654], ["Ga", 0.0, 0.5, 0.1049], ["Ga", 0.1667, 0.8333, 0.1049], ["Ga", 0.0, 0.0, 0.1049], ["Ga", 0.1667, 0.3333, 0.1049], ["Ga", 0.3333, 0.6667, 0.1049], ["Ga", 0.3333, 0.1667, 0.1049], ["Ga", 0.5, 0.5, 0.1049], ["Ga", 0.6667, 0.8333, 0.1049], ["Ga", 0.5, 0.0, 0.1049], ["Ga", 0.6667, 0.3333, 0.1049], ["Ga", 0.8333, 0.6667, 0.1049], ["Ga", 0.8333, 0.1667, 0.1049], ["N", 0.1667, 0.6667, 0.1179], ["N", 0.3333, 1.0, 0.1179], ["N", 0.1667, 0.1667, 0.1179], ["N", 0.3333, 0.5, 0.1179], ["N", 0.5, 0.8333, 0.1179], ["N", 0.5, 0.3333, 0.1179], ["N", 0.6667, 0.6667, 0.1179], ["N", 0.8333, 1.0, 0.1179], ["N", 0.6667, 0.1667, 0.1179], ["N", 0.8333, 0.5, 0.1179], ["N", 0.0, 0.8333, 0.1179], ["N", 1.0, 0.3333, 0.1179], ["Ga", 0.1667, 0.6667, 0.1574], ["Ga", 0.3333, 1.0, 0.1574], ["Ga", 0.1667, 0.1667, 0.1574], ["Ga", 0.3333, 0.5, 0.1574], ["Ga", 0.5, 0.8333, 0.1574], ["Ga", 0.5, 0.3333, 0.1574], ["Ga", 0.6667, 0.6667, 0.1574], ["Ga", 0.8333, 1.0, 0.1574], ["Ga", 0.6667, 0.1667, 0.1574], ["Ga", 0.8333, 0.5, 0.1574], ["Ga", 0.0, 0.8333, 0.1574], ["Ga", 1.0, 0.3333, 0.1574], ["N", 0.0, 0.5, 0.1703], ["N", 0.1667, 0.8333, 0.1703], ["N", 0.0, 0.0, 0.1703], ["N", 0.1667, 0.3333, 0.1703], ["N", 0.3333, 0.6667, 0.1703], ["N", 0.3333, 0.1667, 0.1703], ["N", 0.5, 0.5, 0.1703], ["N", 0.6667, 0.8333, 0.1703], ["N", 0.5, 0.0, 0.1703], ["N", 0.6667, 0.3333, 0.1703], ["N", 0.8333, 0.6667, 0.1703], ["N", 0.8333, 0.1667, 0.1703], ["Ga", 0.0, 0.5, 0.2099], ["Ga", 0.1667, 0.8333, 0.2099], ["Ga", 0.0, 0.0, 0.2099], ["Ga", 0.1667, 0.3333, 0.2099], ["Ga", 0.3333, 0.6667, 0.2099], ["Ga", 0.3333, 0.1667, 0.2099], ["Ga", 0.5, 0.5, 0.2099], ["Ga", 0.6667, 0.8333, 0.2099], ["Ga", 0.5, 0.0, 0.2099], ["Ga", 0.6667, 0.3333, 0.2099], ["Ga", 0.8333, 0.6667, 0.2099], ["Ga", 0.8333, 0.1667, 0.2099], ["N", 0.1667, 0.6667, 0.2228], ["N", 0.3333, 1.0, 0.2228], ["N", 0.1667, 0.1667, 0.2228], ["N", 0.3333, 0.5, 0.2228], ["N", 0.5, 0.8333, 0.2228], ["N", 0.5, 0.3333, 0.2228], ["N", 0.6667, 0.6667, 0.2228], ["N", 0.8333, 1.0, 0.2228], ["N", 0.6667, 0.1667, 0.2228], ["N", 0.8333, 0.5, 0.2228], ["N", 0.0, 0.8333, 0.2228], ["N", 1.0, 0.3333, 0.2228], ["H", 0.3333, 1.0, 0.2434], ["H", 0.1667, 0.1667, 0.2434], ["H", 0.3333, 0.5, 0.2434], ["H", 0.5, 0.8333, 0.2434], ["H", 0.6667, 0.6667, 0.2434], ["H", 0.6667, 0.1667, 0.2434], ["H", 0.8333, 0.5, 0.2434], ["H", 0.0, 0.8333, 0.2434], ["H", 1.0, 0.3333, 0.2434], ["O", 0.9777, 0.8528, 0.6682], ["O", 0.3143, 0.587, 0.9638], ["O", 0.6822, 0.1608, 0.8795], ["O", 0.5273, 0.3586, 0.8574], ["Pr", 0.8289, 0.1075, 0.6343], ["Pr", 0.724, 0.3302, 0.7619], ["O", 0.3425, 0.1996, 0.962], ["Pr", 0.5376, 0.572, 0.8668], ["Pr", 0.0175, 0.7531, 0.7547], ["O", 0.0082, 0.6782, 0.7092], ["O", 0.5703, 0.6147, 0.8201], ["Pr", 0.5584, 0.6484, 0.6275], ["O", 0.0408, 0.117, 0.7745], ["O", 0.0388, 0.324, 0.9047], ["O", 0.0265, 0.0125, 0.8647], ["O", 0.6939, 0.8701, 0.6066], ["O", 0.9476, 0.3412, 0.6521], ["O", 0.5005, 0.5628, 0.9151], ["Pr", 0.4783, 0.9353, 0.8688], ["O", 0.4048, 0.1582, 0.6005], ["Pr", 0.2738, 0.9627, 0.8076], ["O", 0.727, 0.964, 0.9138], ["O", 0.5966, 0.6889, 0.6738], ["Pr", 0.3971, 0.9745, 0.6304], ["O", 0.7222, 0.1341, 0.7688], ["O", 0.7932, 0.6446, 0.6064], ["O", 0.6143, 0.038, 0.6531], ["O", 0.9987, 0.5645, 0.8603], ["O", 0.7269, 0.2893, 0.7175], ["Pr", 0.6804, 0.1584, 0.9307], ["O", 0.266, 0.9451, 0.855], ["Pr", 0.2797, 0.9708, 0.9358], ["O", 0.0291, 0.0316, 0.6074], ["O", 0.4052, 0.1718, 0.9076], ["Pr", 0.0814, 0.3217, 0.9475], ["O", 0.8368, 0.778, 0.7381], ["O", 0.1779, 0.3467, 0.7239], ["O", 0.3411, 0.6501, 0.7149], ["O", 0.6992, 0.9394, 0.8484], ["O", 0.3142, 0.406, 0.7775], ["Pr", 0.8124, 0.975, 0.7544], ["Pr", 0.1934, 0.8877, 0.6916], ["Pr", 0.023, 0.7951, 0.8694], ["O", 0.0324, 0.7701, 0.8054], ["O", 0.0083, 0.5405, 0.6042], ["Pr", 0.2919, 0.1713, 0.8663], ["O", 0.7423, 0.4153, 0.9127], ["O", 0.4729, 0.4454, 0.6028], ["O", 0.4918, 0.994, 0.9599], ["O", 0.3709, 0.6736, 0.6056], ["O", 0.6276, 0.9276, 0.7263], ["O", 0.2731, 0.3678, 0.8554], ["Pr", 0.4481, 0.7276, 0.8109], ["O", 0.0213, 0.0521, 0.9626], ["O", 0.1881, 0.5215, 0.8155], ["Pr", 0.1698, 0.4937, 0.8661], ["O", 0.7381, 0.4666, 0.6711], ["Pr", 0.9997, 0.8235, 0.6242], ["Pr", 0.8761, 0.0996, 0.876], ["O", 0.3211, 0.0932, 0.6568], ["Pr", 0.8004, 0.6828, 0.6938], ["Pr", 0.4788, 0.7479, 0.9337], ["O", 0.2669, 0.7814, 0.6593], ["Pr", 0.7197, 0.1068, 0.8153], ["Pr", 0.5502, 0.2379, 0.6894], ["Pr", 0.3666, 0.4708, 0.6968], ["Pr", 0.5082, 0.845, 0.6889], ["O", 0.9462, 0.2553, 0.8374], ["O", 0.4283, 0.9992, 0.7048], ["Pr", 0.9898, 0.5389, 0.8121], ["O", 0.4763, 0.1924, 0.7701], ["O", 0.4358, 0.3208, 0.7137], ["Pr", 0.2171, 0.5324, 0.7547], ["O", 0.6605, 0.8164, 0.9641], ["O", 0.3248, 0.4487, 0.6509], ["Sr", 0.8033, 0.8136, 0.8233], ["O", 0.1334, 0.7895, 0.9643], ["O", 0.3747, 0.859, 0.9108], ["O", 0.7814, 0.2069, 0.6003], ["O", 0.9837, 0.5141, 0.7632], ["Pr", 0.1678, 0.5238, 0.6329], ["O", 0.3268, 0.7684, 0.7736], ["Pr", 0.2824, 0.2501, 0.6257], ["Pr", 0.5231, 0.3719, 0.9326], ["Sr", 0.507, 0.3767, 0.8077], ["Pr", 0.4712, 0.9791, 0.7505], ["Pr", 0.1431, 0.2752, 0.8117], ["O", 0.2142, 0.9568, 0.7453], ["Pr", 0.7459, 0.3926, 0.8665], ["O", 0.6882, 0.892, 0.7922], ["O", 0.1463, 0.3373, 0.6044], ["O", 0.3969, 0.6914, 0.8601], ["Sr", 0.9403, 0.4355, 0.6975], ["O", 0.7504, 0.364, 0.8123], ["O", 0.8111, 0.6662, 0.9622], ["Pr", 0.8552, 0.8789, 0.9371], ["O", 0.4769, 0.9616, 0.8197], ["O", 0.7818, 0.6575, 0.8633], ["O", 0.85, 0.1804, 0.9614], ["O", 0.1969, 0.854, 0.6029], ["Pr", 0.9352, 0.595, 0.9375], ["O", 0.6629, 0.3246, 0.9623], ["O", 0.2824, 0.1672, 0.8175], ["Pr", 0.264, 0.209, 0.7501], ["O", 0.0258, 0.8166, 0.9151], ["O", 0.012, 0.4745, 0.9631], ["Sr", 0.7893, 0.4134, 0.6268]]}, "definitions": "The barrier for holes is the channel's valence edge less the insulator's, and that for electrons is the insulator's conduction edge less the channel's. By our own rule, the glass's valence edge passes over one filled level for every 20 anions, which in oxides usually puts it 0.2 to 0.7 eV under the highest, and with nitrogen can put it further. Its conduction edge passes over up to as many empty levels that are spread over fewer than ten atoms.", "notes_on_the_results": {"caveats": ["Half or more of this design's stacks partly crystallised, so its mean barriers aren't those of a wholly amorphous insulator."]}, "run_times": ["r²SCAN and HSE06 on the channel's crystal in our DFT code (4 atoms): 11 s on 16 vCPUs (Intel Xeon).", "melt, quench and vibrations of the glass with PET-MAD, 6 runs (93 atoms): 1,177 to 1,280 s each on 4 vCPUs (Intel Xeon).", "r²SCAN relaxation of the glass in our DFT code, 6 runs (93 atoms): 318 to 1,012 s each on 16 vCPUs (AMD EPYC, Intel Xeon).", "levels of the glass in our DFT code, once with HSE06 and twice with dielectric-dependent PBE0, 6 runs (93 atoms): 207 to 689 s each on 16 vCPUs (AMD EPYC, Intel Xeon).", "melt and quench of the insulator on the channel with PET-MAD, 10 runs (275 atoms): 645 to 2,006 s each on 16 vCPUs (AMD EPYC, Intel Xeon).", "r²SCAN relaxation of the stack in our DFT code, 10 runs (365 atoms): 609 to 1,443 s each on 16 vCPUs (AMD EPYC, Intel Xeon)."]}